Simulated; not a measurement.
{"formula": "SrSnS2", "space_group": "Pmc2_1", "property": "relaxed structure and formation energy", "method": {"name": "r²SCAN+rVV10", "program": "dft"}, "notes": ["The values with spin–orbit coupling rest on a further run, with no atom moved. All the others leave it out.", "The hull is built from a list of measured and predicted phases of these elements, in the same method. Most of those were relaxed by a learned potential and then loosely by DFT, which in a few left the potential's cell as it was.", "A label such as S1 counts that element's sites, in the structure's order.", "The formation energy is relative to fcc Sr (ferromagnetic in r²SCAN+rVV10, unlike the real metal; the moments lower that metal by about 8 meV per Sr atom), grey Sn and orthorhombic S₈."], "caution": "Some of these results are doubtful; see the notes after them.", "structure": {"cell": {"a": 4.21, "b": 4.154, "c": 11.487}, "sites": [["Sr", "2a", 0, 0.1805, 0], ["Sn", "2b", 0.5, 0.3737, 0.2375], ["S", "2a", 0, 0.2282, 0.7315], ["S", "2b", 0.5, 0.3173, 0.4535]], "relaxed_in": "r²SCAN+rVV10", "before_relaxation": {"source": "a calculated one from the Open Quantum Materials Database", "space_group": "Pmc2_1", "cell": {"a": 4.233, "b": 4.198, "c": 11.645}, "sites": [["Sr", "2a", 0, 0.1648, 0], ["Sn", "2b", 0.5, 0.3822, 0.2438], ["S", "2a", 0, 0.2127, 0.7378], ["S", "2b", 0.5, 0.3342, 0.4617]]}}, "values": {"formation_energy_eV_per_atom": -1.494, "energy_above_hull_meV_per_atom": 18, "cohesive_energy_eV_per_atom": 4.38, "band_gap_eV": 0.66, "gap_is_direct": false, "least_direct_gap_eV": 0.68, "density_g_per_cm3": 4.47, "volume_Å3_per_atom": 25.11, "magnetic_order": "none", "formation_energy_with_spin_orbit_eV_per_atom": -1.49, "band_gap_with_spin_orbit_eV": 0.65, "least_direct_gap_with_spin_orbit_eV": 0.67, "dimensions_of_bonding": 3, "is_polar": true, "nearest_neighbours_Å": {"Sn–S": 2.49, "Sr–S": 3.0}, "neighbours": {"Sr": "7 S (6 at 3.00 to 3.16 and 1 at 3.62 Å) and 2 Sn at 3.54 Å", "Sn": "5 S (1 at 2.49, 2 at 2.68 and 2 at 3.27 Å) [SnS₃ trigonal pyramid; 1 more S at 3.51 Å]", "S1": "4 Sn (2 at 2.68 and 2 at 3.27 Å, the nearest two 104° apart) and 3 Sr (1 at 3.09, 1 at 3.16 and 1 at 3.62 Å)", "S2": "1 Sn at 2.49 Å and 4 Sr (2 at 3.00 and 2 at 3.01 Å)"}, "lowest_mixture_of_other_formulas": [{"formula": "SnS", "space_group": "Pnma", "share_of_atoms": 0.5, "formation_energy_eV_per_atom": -0.522, "structure_is_from": "the Materials Project"}, {"formula": "SrS", "space_group": "Fm-3m", "share_of_atoms": 0.5, "formation_energy_eV_per_atom": -2.489, "structure_is_from": "the Materials Project"}], "energy_above_that_mixture_meV_per_atom": 12}, "notes_on_the_results": {"notes": ["DFT reaches this structure both by itself and after a learned potential has taken the relaxation's first steps. No distortion of lower symmetry was looked for, except any that an order of spins or orbitals brings, so the crystal may be unstable against one.", "With a gap as narrow as this crystal's, r²SCAN+rVV10 can put the wrong valley lowest, as it does in Ge.", "Through its 7 S, Sr shares faces with 2 Sr, edges with 2 Sr and 6 Sn, and corners with 8 Sr and 4 Sn. Through its 5 S, Sn shares edges with 6 Sr and 4 Sn, and corners with 4 Sr and 4 Sn (Sn–S–Sn 168°).", "The crystal lies 18 meV per atom above another structure of this formula, one built by analogy with a form of BaSnS₂, in space group P2_1/c. That structure has a formation energy of −1.512 eV per atom and 26.0 Å³ per atom, and is listed with 16 atoms in its primitive cell. On its own mesh of k-points, that structure's gap is 1.7 eV in r²SCAN+rVV10.", "No moments survive from a start with parallel spins.", "The band gap is indirect, from the zone-boundary point k = (0.5, 0, 0) to the zone-boundary point k = (0, 0.5, 0). The least direct gap lies at the zone-boundary point k = (0, 0.5, 0). Here k is in the reciprocal axes of the conventional cell.", "At its size, the gap in r²SCAN+rVV10 is typically 20 to 40% too narrow, by our tests, and can be under half the real one."], "on_the_method": {"known_error": "On compounds with a large volume per atom in our tests, it missed measured formation enthalpies by 0.06 eV per atom and volumes by 1.7% on average. Its competing phases and elements may have used any of our builds. Put on one zero, their energies agreed within 0.13 meV per atom in nine of ten, but about one magnetic run in fifty ended in another state."}}, "run_times": {"relaxation_and_ground_state": ["The learned potential PET-MAD, first guess at the structure, which DFT may not use (8 atoms): 10 s on 4 vCPUs (Intel Xeon).", "r²SCAN+rVV10 single point, 4 runs (8 atoms): from 12 s (32 k-points) to 26 s (50 k-points, spin-polarised) on 4 vCPUs (Intel Xeon), summing to 76 s.", "r²SCAN+rVV10 relaxation, 3 runs (8 atoms): from 12 s (32 k-points, 5 steps) to 29 s (50 k-points, 6 steps) on 4 vCPUs (Intel Xeon), summing to 68 s.", "r²SCAN+rVV10 single point with band energies (8 atoms, 50 k-points, bands at 92 k-points): 16 s on 16 vCPUs (Intel Xeon).", "r²SCAN+rVV10 single point with band energies (8 atoms, 50 k-points, bands at 31 k-points): 22 s on 4 vCPUs (Intel Xeon).", "r²SCAN+rVV10+SOC single point with band energies (8 atoms, 32 k-points, bands at 11 k-points): 14 s on 16 vCPUs (Intel Xeon).", "Together these used 20 vCPU-minutes."]}}